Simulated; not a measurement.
{"formula": "SrTiO3", "space_group": "Pm-3m", "property": "the optical frequencies, with the atoms that move in each", "method": {"name": "lattice dynamics at Γ, starting from the crystal as relaxed in PBEsol", "program": "our DFT code", "run_in": "PBEsol", "as_run": ["Our DFT code calculated the vibrations at Γ by perturbation theory in PBEsol, for the relaxed crystal."], "in_general": "The harmonic frequencies at the zone centre of the primitive cell are calculated in the ground state's own method and magnetic order, for a metal or an insulator. They leave out the longitudinal shift, anharmonicity and the rest of the zone, so they can't show that a crystal is stable. Against 15 or more crystals' measurements, r²SCAN's and HSE06's highest frequency was typically 2 or 3% off, more if soft. Our DFT code gives the force constants, or VASP the forces on displaced atoms, from which our own scripts take them. The scripts impose the crystal's symmetry and the acoustic sum rule, and find the modes."}, "notes": ["Our DFT code calculated the vibrations at Γ by perturbation theory in PBEsol, for the relaxed crystal."], "caution": "Some of these results are doubtful; see the notes after them.", "values": {"lowest_optical_vibration_at_Γ_in_cm⁻¹": -78, "highest_vibration_at_Γ_without_the_longitudinal_shift_in_cm⁻¹": 533}, "structure": {"cell": {"a": 3.891}, "sites": [["Sr", "1a", 0, 0, 0], ["Ti", "1b", 0.5, 0.5, 0.5], ["O", "3c", 0, 0.5, 0.5]], "relaxed_in": "PBEsol", "starting_structure": "a measured one from the Crystallography Open Database"}, "notes_on_the_results": {"notes": ["Optical vibrations at Γ in cm⁻¹, each with the element that has the largest share of its kinetic energy: 78i (×3, 70% O), 156 (×3, 51% Ti), 228 (×3, 100% O), 533 (×3, 100% O). In a polar crystal these are the transverse frequencies.", "An imaginary frequency means that in PBEsol the crystal would distort along that vibration. Moving the atoms along the vibration at 78i cm⁻¹ would lower the space group to P4mm, R3m or Amm2, or further, depending on how its components are combined.", "With an imaginary vibration, no element's frequency in step with its copies is given, nor the root mean square of all."], "on_the_method": {"caveats": ["An imaginary frequency means that in PBEsol the crystal would distort along that vibration."]}}, "run_times": {"this_calculation": ["Our DFT code, PBEsol DFPT Γ-point phonons with their ground state (5 atoms, 256 k-points): 12 s on 4 vCPUs (Intel Xeon)."]}}